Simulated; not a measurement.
{"formula": "Ge2VSe4", "space_group": "R-3m", "property": "magnetic moments under pressure", "method": {"name": "r²SCAN+rVV10, from cells of slightly less and more volume with the shape and atoms relaxed, at 0 K", "program": "dft", "known_error": "In our tests of r²SCAN on three strongly magnetic metals, the net moment's fall with pressure was within 12% of the measured one in two of them, but three times too small in YFe₂, and in 29 crystals whose d ln m/d ln V was 1 or more, another meta-GGA found no magnetic order in half, and typically differed by a factor of two in the rest."}, "notes": ["Its molecules, chains or layers are only weakly bound to one another, so the modulus, and any slope per GPa, is rough.", "The remaining notes are on the crystal's structure and ground state.", "Without a U, r²SCAN+rVV10 can turn an insulating sulfide or selenide with moments into a metal, as r²SCAN did GaV₄S₈ in our tests, though most such metals had no gap in HSE06 either.", "r²SCAN+rVV10 can give a metal moments that are too large, or that the real one lacks, and can choose the wrong order."], "caution": "Some of these results are doubtful; see the notes after them.", "structure": {"cell": {"a": 3.657, "c": 39.89}, "sites": [["Ge", "6c", 0, 0, 0.241], ["V", "3a", 0, 0, 0], ["Se", "6c", 0, 0, 0.1273], ["Se", "6c", 0, 0, 0.3695]], "relaxed_in": "r²SCAN+rVV10", "starting_structure": "a calculated one from the Alexandria database"}, "values": {"log_moment_slope_with_log_volume": 0.03, "hydrostatic_bulk_modulus_GPa": 37.4}, "ground_state": {"method": "r²SCAN+rVV10", "program": "dft", "energy_above_hull_meV_per_atom": 41, "magnetic_order": "antiferromagnetic"}, "notes_on_the_results": {"notes": ["With 2% less and more volume (steps of 0.02 in ln V), and the shape and atoms relaxed, in the same magnetic order, the pressure changes by +0.81 and −0.68 GPa, which is a bulk modulus of 37.4 GPa. Each 1% of volume changes a by 0.18% and c by 0.64%.", "The integral of the spin density's size, which is 0.35 μB per atom, changes by −0.08% when squeezed and by +0.04% when stretched, so d ln m/d ln V is 0.03.", "Its elastic constants didn't settle whether the structure is mechanically stable, and these results are for it with its symmetry kept.", "The remaining notes are on the crystal's structure and ground state.", "A distortion to a lower symmetry strains the crystal by up to 0.8% and shifts atoms by up to 0.03 Å, which is averaged out in the structure that is given."]}, "run_times": {"this_property": ["r²SCAN+rVV10 relaxation in a fixed cell, 9 runs (14 atoms, 320 k-points, spin-polarised): from 27 s to 2.8 min (both of those: 1 step) on 16 vCPUs, summing to 11 min."]}}